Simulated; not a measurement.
{"formula": "Ca2CrO4", "space_group": "C2", "property": "refractive index and optical absorption", "method": {"name": "r²SCAN+U by independent particles, moved to HSE06's gap, without excitons, local fields, phonons or spin–orbit coupling", "program": "dft", "known_error": "We have no test on magnets, and in our tests on 54 other crystals with direct gaps over 1.2 eV, it missed the refractive index measured below the gap by 3% on average."}, "notes": ["The onsets share the error of HSE06's gap. In our tests on 44 magnetic insulators of 3d metals, HSE06 missed the measured gap, mostly an edge of absorption, by 0.7 eV on average, and was usually too wide.", "Coordinates of k are in the reciprocal axes of the conventional cell.", "The remaining notes are on the crystal's structure and ground state.", "r²SCAN+U can choose the wrong magnetic order, or give one to a crystal that really has none.", "With a U, an order of the d orbitals can distort a crystal far more than it really does."], "caution": "Some of these results are doubtful; see the notes after them.", "structure": {"cell": {"a": 7.364, "b": 24.084, "c": 7.39, "beta": 90.34}, "sites": [["Ca", "2a", 0, 0, 0], ["Ca", "2a", 0, 0.148, 0], ["Ca", "2a", 0, 0.5003, 0], ["Ca", "2a", 0, 0.6484, 0], ["Ca", "2b", 0, 0, 0.5], ["Ca", "2b", 0, 0.1478, 0.5], ["Ca", "2b", 0, 0.5003, 0.5], ["Ca", "2b", 0, 0.6481, 0.5], ["Ca", "4c", 0.2455, 0.25, 0.2508], ["Ca", "4c", 0.2455, 0.3982, 0.2506], ["Ca", "4c", 0.2476, 0.2501, 0.7494], ["Ca", "4c", 0.2476, 0.3982, 0.7498], ["Cr", "2a", 0, 0.3241, 0], ["Cr", "2a", 0, 0.8241, 0], ["Cr", "2b", 0, 0.3241, 0.5], ["Cr", "2b", 0, 0.8241, 0.5], ["Cr", "4c", 0.25, 0.0741, 0.2498], ["Cr", "4c", 0.2499, 0.5742, 0.2498], ["O", "2a", 0, 0.2432, 0], ["O", "2a", 0, 0.4051, 0], ["O", "2a", 0, 0.7439, 0], ["O", "2a", 0, 0.9044, 0], ["O", "2b", 0, 0.2416, 0.5], ["O", "2b", 0, 0.4066, 0.5], ["O", "2b", 0, 0.7441, 0.5], ["O", "2b", 0, 0.9041, 0.5], ["O", "4c", 0.0045, 0.0744, 0.2047], ["O", "4c", 0.0047, 0.574, 0.705], ["O", "4c", 0.0394, 0.3241, 0.7454], ["O", "4c", 0.0429, 0.8241, 0.2456], ["O", "4c", 0.2054, 0.0738, 0.5047], ["O", "4c", 0.2049, 0.5743, 0.0047], ["O", "4c", 0.2449, 0.3241, 0.0432], ["O", "4c", 0.2486, 0.6548, 0.2501], ["O", "4c", 0.2491, 0.6549, 0.75], ["O", "4c", 0.249, 0.8241, 0.5393], ["O", "4c", 0.2486, 0.9933, 0.249], ["O", "4c", 0.249, 0.9933, 0.7511]], "relaxed_in": "r²SCAN+U (U = 1 eV on Cr)", "starting_structure": "a calculated one from the Open Quantum Materials Database"}, "values": {"refractive_index_at_long_wavelengths": 2.2, "electronic_permittivity": 4.86, "refractive_index_at_589_nm": 2.38, "refractive_index_at_589_nm_by_polarisation": {"along b": 2.26, "at 34° from c": 2.38, "at 34° from a": 2.49}, "birefringence_at_long_wavelengths": 0.109, "birefringence_at_589_nm": 0.23, "abbe_number": null, "onset_of_direct_absorption_at_1_per_μm_eV": 2.61, "onset_above_band_gap_eV": 0.3, "onset_of_direct_absorption_at_10_per_μm_eV": 2.7, "direct_absorption_at_589_nm_per_μm": 0, "efficiency_of_an_ideal_solar_cell_0.5_μm_thick_by_direct_absorption_percent": 9.2}, "ground_state": {"method": "r²SCAN+U", "program": "dft", "energy_above_hull_meV_per_atom": 31, "magnetic_order": "ferrimagnetic", "kind_of_order_is_decided_in_this_method": false}, "notes_on_the_results": {"notes": ["Every transition is moved up by 1.67 eV, which makes the least direct gap 2.37 eV, as in HSE06. The band gap in HSE06 is 2.32 eV, and without phonons nothing is absorbed between the two. The calculated cell is nearly 2 copies of a smaller one, whose bands it folds together, so the least direct gap here may be an indirect gap of that smaller cell.", "The transition across r²SCAN+U's least direct gap, at a point near k = (0.26, 0.01, 0.23) in this cell's folded zone, is forbidden or nearly so: its Kane energy 2|p|²/m is under 0.01 eV. No transition at that point up to 3.0 eV higher has a mean Kane energy of 1 eV.", "The polarisations' onsets lie close together: their spread, from where one reaches 1 per μm to where all do, is 0.06 eV.", "Up to 9 eV, the mean ε₂, smoothed by 0.1 eV, has peaks of 4.0 at 2.8 eV, 2.7 at 3.6 eV and 4.0 at 6.2 eV.", "The mean index rises by 0.3297 from 656 to 486 nm, for an Abbe number of 4.2, which doesn't count, since the crystal absorbs at or near those wavelengths.", "Sunlight (AM1.5G) offers 8.7 mA/cm² above the band gap of 2.32 eV, of which a film 500 nm thick on a mirror, with no reflection at its front, absorbs 5.0 by direct transitions. With only the radiative loss of a perfect absorber with that gap, a film's efficiency would be 9.2%. That is as uncertain as the absorption near the edge.", "The shift exceeds the gap that it corrects, so the strength of the absorption near the edge is uncertain. Where that absorption is strong, the index is uncertain too, even at long wavelengths. In a magnet one shift for all transitions is crude, and those within an ion's own shell, which colour many such crystals, are missing.", "The remaining notes are on the crystal's structure and ground state.", "The crystal's structure is within 0.1 Å of space group I4_1/acd.", "The crystal's relaxation began in space group I4_1/acd with 28 atoms in the primitive cell, and didn't keep that symmetry.", "The magnetic order is undecided, since the lowest states are too close to rank with confidence.", "In our tests on oxides of tetravalent or pentavalent Cr, so narrow a gap in r²SCAN with a U was typically a quarter of HSE06's. So it may be several times too narrow, though the only one that we could set against measurement was too wide."]}, "run_times": {"this_property": ["HSE06 single point with band energies (56 atoms, 12 k-points, bands at 10 k-points, spin-polarised): 14 min on 32 vCPUs (Intel Xeon).", "r²SCAN+U single point with independent-particle optics (56 atoms, 200 k-points, 505 bands, k·p interpolation between the k-points, spin-polarised): 30 min on 32 vCPUs (Intel Xeon).", "r²SCAN+U single point with independent-particle optics (56 atoms, 200 k-points, 1 k-point for the optics, 189 empty bands, spin-polarised): 41 min on 32 vCPUs (Intel Xeon).", "Together these used 45 vCPU-hours."]}}